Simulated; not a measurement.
{"formula": "Lu2CuO4", "space_group": "I4/mmm", "property": "Bader charges", "method": {"name": "r²SCAN+U (U = 3 eV on Cu), with Bader's analysis of the density", "program": "our DFT code", "known_error": "In our tests on over 100 crystals, our DFT code's and VASP's mean charges of an element differed by 0.01 e in the median, and by about 0.3 e at most, in perchlorates, where our DFT code's match a calculation with all the electrons."}, "notes": ["Sites are numbered by element in the order of the structure's list, and are given only where an element's atoms differ by 0.05 e or more.", "A Bader charge is not an oxidation state: in a salt it's usually smaller, and in an alloy it also counts how the atoms share the space.", "Our own script averages the atoms' charges, and gives any maximum of the density on a bond between two like atoms of a non-metal or metalloid to those atoms.", "The remaining notes are on the crystal's structure and ground state.", "In our tests on ten oxides and oxychlorides of divalent Cu, the gap in r²SCAN with a U missed measured ones by 0.4 eV on average, and was from 1.0 too narrow to 0.4 too wide.", "r²SCAN+U can choose the wrong magnetic order, or give one to a crystal that really has none."], "values": {"mean_charges_e": {"Lu": 2.2, "Cu": 1.07, "O": -1.37}, "charges_of_unlike_sites_e": {"O1": -1.31, "O2": -1.42}, "mean_basin_volumes_Å3": {"Lu": 11.7, "Cu": 10.8, "O": 12.0}}, "structure": {"cell": {"a": 3.807, "c": 11.34}, "sites": [["Lu", "4e", 0, 0, 0.3481], ["Cu", "2a", 0, 0, 0], ["O", "4c", 0, 0.5, 0], ["O", "4d", 0, 0.5, 0.25]], "relaxed_in": "r²SCAN+U (U = 3 eV on Cu)", "starting_structure": "a calculated one from the Alexandria database"}, "ground_state": {"method": "r²SCAN+U", "program": "our DFT code", "energy_above_hull_meV_per_atom": 84, "magnetic_order": "antiferromagnetic"}, "run_times": {"this_property": ["Our DFT code, r²SCAN+U single point with Bader charges (14 atoms, 256 k-points, spin-polarised): 15 s on 16 vCPUs (AMD EPYC)."]}}